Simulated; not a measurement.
{"formula": "Cs2Ta3Cl9", "space_group": "C2/m", "property": "Bader charges", "method": {"name": "r²SCAN+rVV10, with Bader's analysis of the density", "program": "our DFT code", "known_error": "In our tests on over 100 crystals, our DFT code's and VASP's mean charges of an element differed by 0.01 e in the median, and by about 0.3 e at most, in perchlorates, where our DFT code's match a calculation with all the electrons."}, "notes": ["Sites are numbered by element in the order of the structure's list, and are given only where an element's atoms differ by 0.05 e or more.", "A Bader charge is not an oxidation state: in a salt it's usually smaller, and in an alloy it also counts how the atoms share the space.", "Our own script averages the atoms' charges, and gives any maximum of the density on a bond between two like atoms of a non-metal or metalloid to those atoms.", "The values leave out spin–orbit coupling.", "The remaining notes are on the crystal's structure and ground state.", "The gap of a halide in r²SCAN+rVV10 is typically 25 to 35% too narrow, by our tests.", "With spin–orbit coupling a gap in r²SCAN+rVV10 is usually too narrow, so it needn't be nearer the real one than the gap without."], "caution": "The crystal's structure or ground state is in some doubt; see the notes after the results.", "structure": {"cell": {"a": 11.241, "b": 15.846, "c": 10.053, "beta": 120.37}, "sites": [["Cs", "8j", 0.1018, 0.1468, 0.326], ["Ta", "4i", 0.4126, 0, 0.1363], ["Ta", "8j", 0.1351, 0.409, 0.1358], ["Cl", "4g", 0, 0.2823, 0], ["Cl", "4i", 0.1738, 0, 0.6724], ["Cl", "4i", 0.3038, 0, 0.3046], ["Cl", "8j", 0.0568, 0.3903, 0.3228], ["Cl", "8j", 0.1931, 0.2065, 0.6918], ["Cl", "8j", 0.2352, 0.1097, 1.0004]], "relaxed_in": "r²SCAN+rVV10", "starting_structure": "a calculated one from the Alexandria database"}, "values": {"mean_charges_e": {"Cs": 0.87, "Ta": 1.43, "Cl": -0.67}, "charges_of_unlike_sites_e": {"Ta1": 1.49, "Ta2": 1.41, "Cl1": -0.65, "Cl2": -0.67, "Cl3": -0.73, "Cl4": -0.63, "Cl5": -0.74, "Cl6": -0.64}, "mean_basin_volumes_Å3": {"Cs": 37.2, "Ta": 13.8, "Cl": 29.2}}, "ground_state": {"method": "r²SCAN+rVV10", "program": "our DFT code", "energy_above_hull_meV_per_atom": 0, "magnetic_order": "none"}, "notes_on_the_results": {"notes": ["The basins leave out 2% of the cell, where the density is under 0.001 electrons per bohr³.", "The remaining notes are on the crystal's structure and ground state.", "The crystal's relaxation moved far from the starting structure."]}, "run_times": {"this_property": ["Our DFT code, r²SCAN+rVV10 single point with Bader charges (28 atoms, 60 k-points): 40 s on 16 vCPUs (Intel Xeon)."]}}